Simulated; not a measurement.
{"formula": "Au3Ge2Sb2", "space_group": "P-1", "property": "Mössbauer parameters", "of": {"nucleus": "121Sb"}, "method": {"name": "r²SCAN", "program": "dft", "known_error": "In our tests its isomer shifts missed 16 measured ones by 0.5 mm/s on average, and its quadrupole couplings missed 83 measured ones of various elements, three of them Sb's, by 10% in the median."}, "notes": ["The parameters are for atoms at rest. Velocities are for the γ ray of 37.13 keV. The coupling is eQVzz, for the ground level's tabulated quadrupole moment Q of −543 mb (Stone, IAEA, INDC(NDS)-0833, 2021).", "The isomer shift is against InSb, from the density at the nucleus by a straight line that is fitted to the measured shifts of 16 sites. In our tests that line put InSb itself at +0.47 mm/s, and not at zero. How well it ranks similar crystals hasn't been tested.", "Spin–orbit coupling is left out, which can move the gradients at and beside Au and Sb. In our tests it moved some heavy elements' by next to nothing, and Bi's in Bi₂Se₃ by over half.", "The remaining notes are on the crystal's structure and ground state.", "The crystal's structure is within 0.1 Å of space group C2/m."], "values": {"sites": {"Sb": {"isomer_shift_mm_per_s": -2.03, "quadrupole_coupling_mm_per_s": 3.7, "Vzz_1e21_V_per_m2": -8.45, "asymmetry": 0.11, "Vzz_axis": "towards a neighbouring Au"}}}, "structure": {"cell": {"a": 4.062, "b": 6.514, "c": 6.38, "alpha": 79.2, "beta": 71.83, "gamma": 72.04}, "sites": [["Au", "1a", 0, 0, 0], ["Au", "2i", 0.1328, 0.4678, 0.2682], ["Ge", "2i", 0.4136, 0.284, 0.8864], ["Sb", "2i", 0.285, 0.8304, 0.5986]], "relaxed_in": "r²SCAN", "starting_structure": "a calculated one from the Alexandria database"}, "ground_state": {"method": "r²SCAN", "program": "dft", "energy_above_hull_meV_per_atom": 123, "magnetic_order": "none"}, "notes_on_the_results": {"notes": ["By Löwdin's projections, Sb's valence shell holds 1.79 s and 3.29 p electrons, of which the p orbital along the axis of Vzz holds 1.15 electrons, and the two across it 1.07 each on average. These counts move charge from anions to cations, so they compare only between sites with like neighbours, and to about 0.03 electron. In our tests an imbalance of under 0.2 electron followed the gradient poorly. In a few test crystals an s electron was worth about −19 mm/s of shift, and a p electron +1."]}, "run_times": {"this_property": ["r²SCAN single point with electric field gradients, 2 runs (7 atoms): 41 s (1,248 k-points) and 81 s (2,720 k-points) on 16 vCPUs (Intel Xeon).", "r²SCAN single point (7 atoms, 660 k-points): 33 s on 16 vCPUs (Intel Xeon).", "Together these used 41 vCPU-minutes."]}}